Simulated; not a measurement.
{"formula": "Cu2O(SO4)", "space_group": "C2/m", "property": "electric field gradients and quadrupole couplings", "method": {"name": "r²SCAN", "program": "dft", "known_error": "In our tests on 74 crystals, none a known magnet or with a U, 83 quadrupole couplings lay typically 10% from the measured ones, but small ones can be far off, and in four salts with nearly degenerate d orbitals Fe's Mössbauer splittings were mostly 1.6 to 3 times too large."}, "notes": ["The gradients are for atoms at rest. Vzz is the tensor's principal value of largest size. A coupling is the size of eQVzz/h, for the isotope's tabulated quadrupole moment Q (Stone, IAEA, INDC(NDS)-0833, 2021). A site's number counts its element's sites in the structure's order.", "The gradients are those of the magnetic state, whose order, uneven filling of the orbitals or slight distortion can give a site a gradient or an asymmetry that the structure's symmetry forbids. Where it makes a site's atoms differ, the largest is given. An NQR line leaves out the hyperfine field of that order, which would split it.", "The remaining notes are on the crystal's structure and ground state.", "r²SCAN can choose the wrong magnetic order, or give one to a crystal that really has none."], "caution": "Some of these results are doubtful; see the notes after them.", "values": {"sites": {"Cu1": {"Vzz_1e21_V_per_m2": -11.2, "asymmetry": 0.23, "Vzz_axis": "at 88° to its shortest bond (to O)", "isotope": "63Cu", "quadrupole_coupling_size_MHz": 59.4, "highest_NQR_line_MHz": 30.0}, "Cu2": {"Vzz_1e21_V_per_m2": 16.2, "asymmetry": 0.38, "Vzz_axis": "towards a neighbouring O", "isotope": "63Cu", "quadrupole_coupling_size_MHz": 86.0, "highest_NQR_line_MHz": 44.0}, "S": {"Vzz_1e21_V_per_m2": -1.89, "asymmetry": 0.88, "isotope": "33S", "quadrupole_coupling_size_MHz": 3.17, "highest_NQR_line_MHz": 1.78}, "O1": {"Vzz_1e21_V_per_m2": -2.45, "asymmetry": 0.75, "isotope": "17O", "quadrupole_coupling_size_MHz": 1.51, "highest_NQR_line_MHz": 0.417}, "O2": {"Vzz_1e21_V_per_m2": 14.9, "asymmetry": 0.06, "isotope": "17O", "quadrupole_coupling_size_MHz": 9.22, "highest_NQR_line_MHz": 2.77}, "O3": {"Vzz_1e21_V_per_m2": 13.2, "asymmetry": 0.11, "isotope": "17O", "quadrupole_coupling_size_MHz": 8.16, "highest_NQR_line_MHz": 2.44}, "O4": {"Vzz_1e21_V_per_m2": 14.3, "asymmetry": 0.42, "isotope": "17O", "quadrupole_coupling_size_MHz": 8.86, "highest_NQR_line_MHz": 2.57}}}, "structure": {"cell": {"a": 9.352, "b": 6.304, "c": 7.67, "beta": 122.57}, "sites": [["Cu", "4e", 0.25, 0.25, 0], ["Cu", "4i", 0.0723, 0, 0.2183], ["S", "4i", 0.4013, 0, 0.6842], ["O", "4i", 0.1505, 0, 0.0214], ["O", "4i", 0.2976, 0, 0.457], ["O", "4i", 0.3009, 0, 0.7778], ["O", "8j", 0.0137, 0.3076, 0.7495]], "relaxed_in": "r²SCAN", "starting_structure": "a measured one from the Crystallography Open Database"}, "ground_state": {"method": "r²SCAN", "program": "dft", "energy_above_hull_meV_per_atom": 17, "magnetic_order": "antiferromagnetic"}, "notes_on_the_results": {"notes": ["By Löwdin's projections, Cu1's d orbitals hold 9.28 electrons, and dxy + dx²−y² − (dxz + dyz)/2 − dz² is −0.58, with z along the axis of Vzz; Cu2's d orbitals hold 9.30 electrons, and dxy + dx²−y² − (dxz + dyz)/2 − dz² is +0.61, with z along the axis of Vzz. These counts move charge from anions to cations, so they compare only between sites with like neighbours, and to about 0.03 electron. A positive imbalance makes Vzz more positive, but uneven p orbitals, which aren't counted, often outweigh it.", "Where the asymmetry is near 1, Vzz's sign and axis say little.", "The remaining notes are on the crystal's structure and ground state.", "In its magnetic order, a distortion shifts atoms by up to 0.02 Å, which is averaged out in the structure that is given.", "Without a U, the gap in r²SCAN of a compound with moments on an open d shell can be several times too narrow."]}, "run_times": {"this_property": ["r²SCAN single point with electric field gradients (32 atoms, 96 k-points, spin-polarised): 53 s on 16 vCPUs (AMD EPYC).", "r²SCAN single point (32 atoms, 96 k-points, spin-polarised): 58 s on 16 vCPUs (AMD EPYC).", "Together these used 30 vCPU-minutes."]}}